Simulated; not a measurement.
{"formula": "ScTi2Ga2", "space_group": "P4/mbm", "property": "magnetic ground state among collinear orders", "method": {"name": "r²SCAN", "program": "dft", "known_error": "On metals with no moment on V to Ni or in an f shell in our tests, it told rightly whether a magnet has a net moment or is an antiferromagnet in 4 of 7, gave moments to 7 of 18 that have no magnetic order, and made weak magnets' moments several times too large. Its competing phases and elements may have used any of our builds. Put on one zero, their energies agreed within 0.13 meV per atom in nine of ten, but about one magnetic run in fifty ended in another state."}, "notes": ["The moments are spins alone, and a site's is that within a sphere whose radius is about 0.4 of its atom's shortest bond.", "r²SCAN can give a metal moments that are too large, or that the real one lacks, and can choose the wrong order."], "caution": "Some of these results are doubtful; see the notes after them.", "structure": {"cell": {"a": 7.236, "c": 3.391}, "sites": [["Sc", "2a", 0, 0, 0], ["Ti", "4h", 0.1738, 0.6738, 0.5], ["Ga", "4g", 0.3744, 0.8744, 0]], "relaxed_in": "r²SCAN", "starting_structure": "a calculated one from the Alexandria database"}, "values": {"magnetic_order": "antiferromagnetic", "kind_of_order_is_decided_in_this_method": true, "net_moment_μB_per_formula_unit": 0.0, "site_moments_μB": {"Ti": [1.0, -1.0]}, "list_of_orders": [{"order": "the ground state's order (spins opposed in all of the Ti–Ti pairs at 3.37 Å, none at 3.57 Å, all at 3.77 Å and none at 5.33 Å)", "energy_meV_per_magnetic_atom": -37}, {"order": "spins opposed in all of the Ti–Ti pairs at 3.37 Å, none at 3.57 Å, half at 3.77 Å and all at 5.33 Å (0.7 μB on Ti)", "energy_meV_per_magnetic_atom": -11.6}, {"order": "spins opposed in none of the Ti–Ti pairs at 3.37 Å, none at 3.57 Å, all at 3.77 Å and none at 5.33 Å (0.5 μB on Ti)", "energy_meV_per_magnetic_atom": -6.3}, {"order": "spins opposed in all of the Ti–Ti pairs at 3.37 Å, all at 3.57 Å, half at 3.77 Å and all at 5.33 Å (0.6 μB on Ti)", "energy_meV_per_magnetic_atom": -3.8}, {"order": "parallel spins (0.3 μB on Sc and 0.5 μB on Ti)", "energy_meV_per_magnetic_atom": 0}]}, "ground_state": {"method": "r²SCAN", "program": "dft", "energy_above_hull_meV_per_atom": 94}, "notes_on_the_results": {"notes": ["By their coarse meshes of k-points, the list's energies can be several meV off.", "Spins are opposed in all of the Ti–Ti pairs at 3.39 Å and in none at 3.56 Å.", "This is the lowest state found from 20 collinear starts. The list's distances and energies, per Ti, are from rougher runs with fewer k-points, on the structure relaxed from parallel spins. With the two compared states relaxed and with the full k-points, this state lies 39 meV per Ti below parallel spins. The list leaves out further states, from +7.7 up."]}}